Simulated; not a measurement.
{"formula": "SrMgI4", "space_group": "P2/m", "property": "refractive index and optical absorption", "method": {"name": "r²SCAN+rVV10 by independent particles, moved to HSE06's gap, without excitons, local fields, phonons or spin–orbit coupling", "program": "dft", "known_error": "In our tests on 54 crystals with direct gaps over 1.2 eV, it missed the refractive index measured below the gap by 3% on average, while Abbe numbers were about a quarter too high, and absorption near the edge was often only half the measured."}, "notes": ["Local fields would lower the index and the absorption most for light polarised perpendicular to its layers. In our tests on four layered semiconductors, that index less the one within the layers was 0.2 to 0.6 too high, so a large birefringence may be half the real one, and a small one many times too small or of the wrong sign. If p, d or f levels of I form a band edge, spin–orbit coupling mixes them, which can shrink the spread between polarisations.", "The onsets share the error of HSE06's gap. In our tests on 150 semiconductors to which it gave 1 to 4 eV, HSE06 missed the measured gap by 0.3 eV on average, and was up to about 1 eV too narrow in ionic ones.", "The remaining notes are on the crystal's structure and ground state.", "The gap of a halide in r²SCAN+rVV10 is typically 25 to 35% too narrow, by our tests.", "With spin–orbit coupling a gap in r²SCAN+rVV10 is usually too narrow, so it needn't be nearer the real one than the gap without."], "caution": "Some of these results are doubtful; see the notes after them.", "structure": {"cell": {"a": 6.925, "b": 4.386, "c": 7.836, "beta": 88.97}, "sites": [["Sr", "1a", 0, 0, 0], ["Mg", "1f", 0, 0.5, 0.5], ["I", "2m", 0.2406, 0, 0.6407], ["I", "2n", 0.2608, 0.5, 0.1951]], "relaxed_in": "r²SCAN+rVV10", "starting_structure": "a calculated one, made by putting other elements into a structure from the Materials Project or the Crystallography Open Database and relaxing it with the learned potential PET-OMat"}, "values": {"refractive_index_at_long_wavelengths": 1.97, "electronic_permittivity": 3.89, "refractive_index_at_589_nm": 2.03, "refractive_index_at_589_nm_by_polarisation": {"nearly perpendicular to the bc plane": 2.01, "along b": 2.04, "at 9° from c": 2.05}, "birefringence_at_long_wavelengths": 0.037, "birefringence_at_589_nm": 0.043, "abbe_number": 23, "onset_of_direct_absorption_at_1_per_μm_eV": 4.22, "onset_above_band_gap_eV": 0.25, "onset_of_direct_absorption_at_10_per_μm_eV": 5.02, "direct_absorption_at_589_nm_per_μm": 0, "efficiency_of_an_ideal_solar_cell_0.5_μm_thick_by_direct_absorption_percent": 0.0}, "ground_state": {"method": "r²SCAN+rVV10", "program": "dft", "energy_above_hull_meV_per_atom": 40, "magnetic_order": "none"}, "notes_on_the_results": {"notes": ["Every transition is moved up by 0.40 eV, which makes the least direct gap 3.97 eV, as in HSE06. That is also its band gap.", "The transition across r²SCAN+rVV10's least direct gap, at Γ, is allowed: its Kane energy 2|p|²/m is 1.23 eV, as a mean over polarisations.", "Some polarisation reaches 1 per μm at 4.02 eV, and at 4.32 eV all of them do, a spread of 0.29 eV. The first polarisation lies at 5° from a and the last along b, 90° apart.", "Up to 11 eV, the mean ε₂, smoothed by 0.1 eV, has a peak of 7.8 at 7.6 eV.", "Spin–orbit coupling, which is left out, narrows the least direct gap by 0.31 eV, and may move the onsets by as much."]}, "run_times": {"this_property": ["HSE06 single point with band energies (6 atoms, 45 k-points, bands at 6 k-points): 13 s on 16 vCPUs (Intel Xeon).", "r²SCAN+rVV10 single point with independent-particle optics (6 atoms, 72 k-points, 90 bands, k·p interpolation between the k-points): 66 s on 4 vCPUs (Intel Xeon).", "r²SCAN+rVV10 single point with independent-particle optics (6 atoms, 72 k-points, 1 k-point for the optics, 24 empty bands): 25 s on 4 vCPUs (Intel Xeon).", "Together these used 9.5 vCPU-minutes."]}}